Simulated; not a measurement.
{"formula": "AlAs", "space_group": "P4_2/mnm", "property": "large polarons", "method": {"name": "r²SCAN, by Fröhlich's model and Feynman's solution of it, from the band masses, the Born charges and the vibrations at Γ", "program": "dft", "known_error": "In our tests on six simple semiconductors and halides, the electrons' coupling lay within 20% of the value that follows from measurements in five (listed by Devreese, arXiv:cond-mat/0004497) and was half of it in CuCl (whose measured phonon we took from memory), and holes, edges of d or f bands and compounds of Pb, Bi or Po weren't tested."}, "notes": ["Spin–orbit coupling is left out. Where an edge is made of the levels of As, other than s levels, it can change that carrier's mass severalfold, and the other values change with the mass.", "Masses are in electron masses, at the polar phonons' energy from each band edge, and α is the Fröhlich coupling. The model leaves out short-range forces, which can trap a carrier whatever its α.", "Here k is in the reciprocal vectors of the cell that is given.", "The remaining notes are on the crystal's structure and ground state.", "The gap in r²SCAN is typically 20 to 30% too narrow, by our tests."], "values": {"electron_frohlich_coupling": 0.241, "electron_polaron_binding_meV": 12, "electron_polaron_mass_m_e": 0.32, "hole_frohlich_coupling": 0.323, "hole_polaron_binding_meV": 16, "hole_polaron_mass_m_e": 0.53, "mean_longitudinal_polar_phonon_meV": 48}, "structure": {"cell": {"a": 6.894, "c": 4.034}, "sites": [["Al", "4f", 0.1722, 0.1722, 0], ["As", "4g", 0.1867, 0.8133, 0]], "relaxed_in": "r²SCAN", "starting_structure": "a calculated one from the Alexandria database"}, "ground_state": {"method": "r²SCAN", "program": "dft", "energy_above_hull_meV_per_atom": 73, "magnetic_order": "none"}, "notes_on_the_results": {"notes": ["ε∞ is 7.90 and ε₀ is 9.95, and 1/ε∞ − 1/ε₀, as a mean over directions, is 0.0260. The longitudinal polar modes that screen most lie at about 48 meV.", "Electrons, at A: the conductivity mass is 0.31, and α uses ⟨√m⟩² = 0.31, over 2 bands. Summed over the polar modes, α is 0.24, and with a mean phonon of 48 meV the length √(ħ/2mω) is 16.0 Å. The polaron is bound by 11.7 meV, and its mass is 0.32.", "Holes, at a point near k = (0.07, 0.07, 0): the conductivity mass is 0.50, and α uses ⟨√m⟩² = 0.56. Summed over the polar modes, α is 0.32, and with a mean phonon of 49 meV the length √(ħ/2mω) is 11.9 Å. The polaron is bound by 15.7 meV, and its mass is 0.53. With the band's anisotropy, the coupling adds to the polaron's mass, to first order, as α = 0.42 would in a round band. By direction and band, the masses run from about 0.20 to 1.3 or more, so one mass stands for them only roughly.", "Each band within 0.12 eV of an edge is calculated out to 0.4 Å⁻¹ from it, and interpolated smoothly between the calculated directions. The conductivity mass is from the carriers' mean squared speed in those bands, by Boltzmann's weights. Their kT is set to two fifths of the phonons' energy, so that a parabolic band's current would be carried at that energy.", "For the coupling and the range of masses, a band is taken as a parabola in each direction, which understates α and the polaron's mass where it flattens further out. Where it doesn't reach the phonons' energy, the parabola is fitted where it comes nearest to that, and is rough. In the coupling, a split-off band counts by its Boltzmann factor at 300 K, or is left out if it's over 0.04 eV away and flat in some direction. A polaron's mass is the conductivity mass times the factor that Feynman's whole solution gives for the ellipsoid that best fits its band.", "The remaining notes are on the crystal's structure and ground state.", "The crystal lies 73 meV per atom above another structure of this formula, a measured one (COD 1540257) in space group F-43m."]}, "run_times": {"this_property": ["r²SCAN DFPT Γ-point phonons, permittivity and Born charges with their ground state (8 atoms, 72 k-points, further k-points of its own for the field's response): 22 s on 16 vCPUs (Intel Xeon).", "r²SCAN single point with band energies, 3 runs (8 atoms, 48 k-points): from 6 s (bands at 1 k-point) to 17 s (bands at 92 k-points) on 4 vCPUs (Intel Xeon), summing to 40 s.", "r²SCAN single point with band energies (8 atoms, 48 k-points, bands at 169 k-points): 22 s on 4 vCPUs (Intel Xeon).", "Together these used 10 vCPU-minutes."]}}